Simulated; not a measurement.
{"formula": "Mn3(AsO4)2", "space_group": "P2_1/c", "property": "band gap", "method": {"name": "HSE06, without phonons or spin–orbit coupling", "program": "dft", "known_error": "In our tests on eight chalcogenides of divalent manganese, HSE06 missed the measured gap by 0.3 eV on average, and was about 1 eV too narrow in the one oxide."}, "notes": ["The least direct gap is taken within one spin.", "Excitations within a partly filled d shell can absorb light far below this gap.", "Coordinates of k are in the reciprocal axes of the conventional cell.", "The remaining notes are on the crystal's structure and ground state.", "A real form can lie above another if it is made at high pressure or temperature. DFT can also misrank two forms, as r²SCAN puts rutile above anatase, and hcp Co above bcc.", "r²SCAN+U can choose the wrong magnetic order, or give one to a crystal that really has none."], "caution": "The crystal's structure or ground state is in some doubt; see the notes after the results.", "values": {"band_gap_eV": 3.08, "gap_type": "between opposite spins", "valence_top_at": "zone-boundary point k = (0, 0, 0.5)", "conduction_bottom_at": "Γ", "least_direct_gap_eV": 3.49, "least_direct_gap_at": "Γ", "sizes_of_the_largest_moments_within_atomic_spheres_μB": {"Mn": 4.22}}, "structure": {"cell": {"a": 9.11, "b": 11.818, "c": 6.437, "beta": 98.64}, "sites": [["Mn", "4e", 0.06, 0.1131, 0.1414], ["Mn", "4e", 0.2687, 0.0798, 0.6696], ["Mn", "4e", 0.3666, 0.6977, 0.6268], ["As", "4e", 0.0874, 0.6365, 0.8917], ["As", "4e", 0.3934, 0.0826, 0.1897], ["O", "4e", 0.0715, 0.2103, 0.606], ["O", "4e", 0.0753, 0.5655, 0.6608], ["O", "4e", 0.1204, 0.5606, 0.1161], ["O", "4e", 0.2312, 0.7258, 0.8792], ["O", "4e", 0.2604, 0.0827, 0.9768], ["O", "4e", 0.2866, 0.1183, 0.372], ["O", "4e", 0.4764, 0.5456, 0.7358], ["O", "4e", 0.4791, 0.6828, 0.3353]], "relaxed_in": "r²SCAN+U (U = 1.7 eV on Mn)", "starting_structure": "a measured one from the Crystallography Open Database"}, "ground_state": {"method": "r²SCAN+U", "program": "dft", "energy_above_hull_meV_per_atom": 10, "band_gap_eV": 2.08, "magnetic_order": "ferrimagnetic", "kind_of_order_is_decided_in_this_method": false}, "notes_on_the_results": {"notes": ["The valence top is in the spin of the negative moments, and the conduction bottom in the other.", "The remaining notes are on the crystal's structure and ground state.", "The crystal lies 10 meV per atom above another structure of this formula, a measured one (COD 1560681) in space group P2_1/c too but with its atoms arranged differently.", "The magnetic order is undecided, since the lowest states are too close to rank with confidence.", "The gap depends on the order: in r²SCAN+U and on the same k-points, another state, with a net moment of 5.0 μB per formula unit, has a gap that is 0.12 eV narrower."]}, "run_times": {"this_property": ["HSE06 single point with band energies (52 atoms, 12 k-points, bands at 6 k-points, spin-polarised): 2.5 min on 32 vCPUs (AMD EPYC)."]}}